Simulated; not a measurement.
{"formula": "Cs3Rb2TlBr6", "space_group": "C2/m", "property": "orbital make-up of the electronic states", "method": {"name": "r²SCAN+rVV10, with Löwdin's projections of the states", "program": "our DFT code", "known_error": "In our tests on 61 crystals, our DFT code and VASP agreed within 0.05 eV on a centre and 1 point on a share nine times in ten, but another choice of orbitals often changes a share by 10 to 60% of itself, and typically moves a centre by 0.1 eV, or by 0.3 for an early metal's d and 0.7 for a metal's p."}, "notes": ["Our DFT code projects the states on free atoms' orbitals, made orthogonal by Löwdin's method, and our own script averages over energy, so counts and shares are approximate.", "A shell's centre is the mean energy of the middle 80% of its filled states, over all its element's atoms, and its marks are the means around their 10% and 90% points. Its count includes its share of the bonds, so a formally empty shell has one too.", "Energies are from the valence-band top, and states are counted down to −17 eV. A shell may have gaps between its marks, so its centre is a mean and needn't be a level. Weight in a distant band can pull a mark far out, and the centre too.", "The shares of the highest filled and the lowest empty state are means over any states that are degenerate with them. Those within 0.3 eV can differ, since a flatter band nearby can outweigh that state.", "The rest of the states lies in shells that aren't named, such as most elements' outer s, or in no orbital, as between the atoms. Most metals' empty p shells aren't projected on, so their neighbours' counts and shares take in part of that weight.", "The empty d shell of Cs isn't projected on, so the other atoms' shares take in part of that weight.", "These states are calculated without spin–orbit coupling, which would split Br 4p, Cs 5p, Rb 4p and Tl 6p.", "The remaining notes are on the crystal's structure and ground state.", "Without spin–orbit coupling, the gap in r²SCAN+rVV10 of a halide of Tl or Pb is typically about 10% too narrow.", "With spin–orbit coupling a gap in r²SCAN+rVV10 is usually too narrow, so it needn't be nearer the real one than the gap without."], "values": {"filled_shells": {"Cs 5p": {"electrons_per_atom": 6.0, "centre_eV": -6.95, "lower_mark_eV": -7.1, "upper_mark_eV": -6.9}, "Rb 4p": {"electrons_per_atom": 6.0, "centre_eV": -9.32, "lower_mark_eV": -9.4, "upper_mark_eV": -9.3}, "Tl 6s": {"electrons_per_atom": 2.0, "centre_eV": -3.24, "lower_mark_eV": -3.9, "upper_mark_eV": -0.1}, "Tl 6p": {"electrons_per_atom": 0.8, "centre_eV": null, "lower_mark_eV": null, "upper_mark_eV": -1.1}, "Br 4p": {"electrons_per_atom": 5.7, "centre_eV": -1.02, "lower_mark_eV": -1.5, "upper_mark_eV": -0.7}}, "shares_within_0.3_eV_of_the_valence_band_top_percent": {"Br 4p": 74, "Tl 6s": 23, "the rest": 3}, "shares_within_0.3_eV_of_the_conduction_band_bottom_percent": {"Tl 6p": 64, "Br 4p": 5, "the rest": 31}, "shares_of_the_highest_filled_state_percent": {"Br 4p": 74, "Tl 6s": 24, "the rest": 3}, "shares_of_the_lowest_empty_state_percent": {"Tl 6p": 62, "Br 4p": 3, "the rest": 34}}, "structure": {"cell": {"a": 21.561, "b": 4.93, "c": 9.902, "beta": 103.66}, "sites": [["Cs", "2a", 0, 0, 0], ["Cs", "4i", 0.3333, 0, 0.6643], ["Rb", "4i", 0.3343, 0, 0.1673], ["Tl", "2c", 0, 0, 0.5], ["Br", "4i", 0.1606, 0, 0.5919], ["Br", "4i", 0.1704, 0, 0.0757], ["Br", "4i", 0.497, 0, 0.2648]], "relaxed_in": "r²SCAN+rVV10", "starting_structure": "a calculated one from the Alexandria database"}, "ground_state": {"method": "r²SCAN+rVV10", "program": "our DFT code", "energy_above_hull_meV_per_atom": 33, "magnetic_order": "none"}, "notes_on_the_results": {"notes": ["Part of Tl 6p lies far down, among the s bands, which pull its lower mark down to −13.3 eV, and can pull its centre too, which comes out at −3.02 eV, so neither is given as a value.", "The highest energy at which Cs 5p holds most of the states is −6.81 eV, and the next band begins 2.85 eV above that. The highest energy at which Rb 4p holds most of the states is −9.26 eV, and the next band begins 2.10 eV above that."]}, "run_times": {"this_property": ["Our DFT code, r²SCAN+rVV10 single point with density of states (12 atoms, 108 k-points, 864-point k-mesh for the density of states): 90 s on 16 vCPUs (Intel Xeon)."]}}